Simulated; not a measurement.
{"formula": "Y2CoNi3Si4", "space_group": "P-4m2", "property": "altermagnetism and spin splitting", "method": {"name": "r²SCAN", "program": "dft", "known_error": "Its classing of a given order agreed with a second analysis for all 137 antiferromagnets in our tests, so it is as sure as the calculated order and structure."}, "notes": ["In the calculated order, spins are opposed in all of the Co–Co pairs at 3.92 Å and in none at 5.55 Å. The real crystal's pattern can be another.", "The remaining notes are on the crystal's structure and ground state.", "r²SCAN puts the magnetic metals Cr, Fe and Co too low in energy beside many of their compounds, so one that has been made can seem unstable, most of all where that element is among its competing phases.", "r²SCAN can give a metal moments that are too large, or that the real one lacks, and can choose the wrong order."], "caution": "The crystal's structure or ground state is in some doubt; see the notes after the results.", "values": {"is_altermagnet": false, "largest_spin_moment_within_a_sphere_μB": 1.08}, "structure": {"cell": {"a": 3.922, "c": 9.518}, "sites": [["Y", "2g", 0, 0.5, 0.251], ["Co", "1a", 0, 0, 0], ["Ni", "1b", 0.5, 0.5, 0], ["Ni", "2g", 0, 0.5, 0.6263], ["Si", "1c", 0.5, 0.5, 0.5], ["Si", "1d", 0, 0, 0.5], ["Si", "2g", 0, 0.5, 0.8716]], "relaxed_in": "r²SCAN", "starting_structure": "a calculated one from the Alexandria database"}, "ground_state": {"method": "r²SCAN", "program": "dft", "energy_above_hull_meV_per_atom": 7, "magnetic_order": "antiferromagnetic", "kind_of_order_is_decided_in_this_method": false}, "notes_on_the_results": {"notes": ["It isn't an altermagnet, since a translation takes one spin's atoms to the other's, which makes the two spins' bands the same at every k-point. None of the orders that were searched is one.", "The remaining notes are on the crystal's structure and ground state.", "The magnetic order is undecided, since the lowest states are too close to rank with confidence."]}}